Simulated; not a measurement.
{"formula": "La2BiO2", "space_group": "I4/mmm", "property": "relaxed structure and formation energy", "method": {"name": "r²SCAN", "program": "dft", "known_error": "On oxides and halides in our tests, it missed measured formation enthalpies by 0.07 eV per atom and volumes by 1% on average."}, "notes": ["A learned potential took the relaxation's first steps, and DFT finished it. No distortion of lower symmetry was looked for, except any that an order of spins or orbitals brings, so the crystal may be unstable against one.", "The values with spin–orbit coupling rest on a further run, with no atom moved. All the others leave it out.", "The hull is built from a list of measured and predicted phases of these elements, in the same method. Most of those were relaxed by a learned potential and then loosely by DFT, which in a few left the potential's cell as it was.", "Without spin–orbit coupling, which lowers free atoms of Tl, Pb, Bi and Po, the cohesive energy is too high.", "The states at the Fermi level are averaged over about 0.1 eV.", "The formation energy is relative to double hcp La, rhombohedral Bi and O₂ molecules.", "Our list of phases has no other structure of this formula, so none was compared."], "values": {"formation_energy_eV_per_atom": -2.928, "energy_above_hull_meV_per_atom": 0, "cohesive_energy_eV_per_atom": 6.09, "band_gap_eV": 0.0, "states_at_fermi_level_per_eV_per_atom": 0.15, "unenhanced_sommerfeld_coefficient_mJ_per_K2_per_mol_of_atoms": 0.36, "density_g_per_cm3": 7.27, "volume_Å3_per_atom": 23.69, "magnetic_order": "none", "formation_energy_with_spin_orbit_eV_per_atom": -2.938, "band_gap_with_spin_orbit_eV": 0.0, "states_at_fermi_level_with_spin_orbit_per_eV_per_atom": 0.18, "dimensions_of_bonding": 3, "is_polar": false, "nearest_neighbours_Å": {"La–O": 2.37, "La–Bi": 3.72}, "neighbours": {"La": "4 O at 2.37 Å, 4 Bi at 3.72 Å and 4 La at 3.77 Å", "Bi": "8 La at 3.72 Å", "O": "4 La at 2.37 Å"}, "lowest_mixture_of_other_formulas": [{"formula": "La3BiO3", "space_group": "C2/m", "share_of_atoms": 0.933, "formation_energy_eV_per_atom": -3.029, "structure_is_by_analogy": true}, {"formula": "Bi", "share_of_atoms": 0.067}], "energy_above_that_mixture_meV_per_atom": -101}, "structure": {"cell": {"a": 4.078, "c": 14.244}, "sites": [["La", "4e", 0, 0, 0.3352], ["Bi", "2a", 0, 0, 0], ["O", "4d", 0, 0.5, 0.25]], "relaxed_in": "r²SCAN", "before_relaxation": {"source": "a calculated one from the Materials Project", "space_group": "I4/mmm", "cell": {"a": 4.074, "c": 14.207}, "sites": [["La", "4e", 0, 0, 0.3353], ["Bi", "2a", 0, 0, 0], ["O", "4d", 0, 0.5, 0.25]]}}, "notes_on_the_results": {"notes": ["The relaxed crystal is itself among the listed phases, one from the Materials Project, and the Materials Project or the COD lists a sample in its space group.", "No lower state came from starting with parallel spins."]}, "run_times": {"relaxation_and_ground_state": ["r²SCAN single point, 5 runs (5 atoms): from 4 s (288 k-points, light settings) to 11 s (288 k-points, spin-polarised, light settings) on 4 vCPUs (AMD EPYC), summing to 37 s.", "r²SCAN relaxation, 2 runs (5 atoms, 400 k-points, spin-polarised, 5 steps): 21 to 46 s each on 16 vCPUs.", "r²SCAN single point with band energies (5 atoms, 400 k-points, bands at 172 k-points): 9 s on 4 vCPUs (AMD EPYC).", "r²SCAN single point with density of states (5 atoms, 147 k-points, 1,176-point k-mesh for the density of states): 9 s on 4 vCPUs (Intel Xeon 6975P-C).", "r²SCAN+SOC single point with density of states (5 atoms, 147 k-points, 1,176-point k-mesh for the density of states): 61 s on 4 vCPUs (Intel Xeon 6975P-C).", "Together these used 26 vCPU-minutes."]}}